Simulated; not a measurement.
{"reaction": "HfCp2Cl2 → HfCpCl2 + Cp", "what": "Loss of Cp from dichlorobis(cyclopentadienyl)hafnium as a radical, in the gas", "ligands": {"Cp": "cyclopentadienyl"}, "about": "Each species is calculated as one uncharged molecule in vacuum, in its lowest form found, whatever its form in a real solid, liquid or vapour. Molecules are chosen to fill series, and some have never been made.", "series": ["Loss of Cp from MCp2Cl2 as a radical, in the gas", "Loss of X from HfCl2X2 as a radical, in the gas"], "method": {"program": "The DFT code, in Gaussian basis sets, with all electrons and scalar relativity (X2C).", "structures": "Shapes, conformers and spins were searched with the learned potential OrbMol-v2. The lowest few of each spin were then relaxed in PBE0-D3(BJ), which also gave the harmonic vibrations. That used x2c-TZVPPall on C and H, and the energies' basis on other atoms.", "energies": "Single points on those structures, each with a search for lower electronic states, in x2c-TZVPPall (quadruple zeta from K on) with added diffuse functions, and with no counterpoise correction. Open shells are unrestricted, and so is a singlet where that lowers it. Each species has the spin that is lowest in ωB97M-V, which is the main method. ωB97M(2) is a double hybrid. Its second-order term can fail badly for a partly filled d shell, above all in the first row.", "CCSD(T)": "On restricted Hartree–Fock orbitals, in x2c-TZVPPall, plus MP2's change on going to x2c-QZVPPall with added diffuse functions. Hf to Hg instead have cc-pwCVTZ-PP and cc-pwCVQZ-PP, with core potentials. The valence is correlated, with any shells just under it, and the rest is frozen. It isn't extrapolated to a complete basis.", "thermal_terms": "An ideal gas at 1 bar, of rigid rotors with PBE0-D3(BJ)'s unscaled harmonic vibrations. The entropy of modes under about 100 cm⁻¹ is damped by Grimme's formula. Only one conformer counts, so entropies and free energies of floppy molecules are rough. All the methods share these terms, and the spin–orbit shift.", "charges_and_bond_orders": "Intrinsic charges and spin populations come from the DFT code's own form of intrinsic atomic orbitals, and bond orders are Wiberg–Mayer indices in similar orbitals.", "spin_orbit_coupling": "Its shift is that of self-consistent two-component PBE0, in a triple-zeta basis with spin–orbit core potentials on heavy atoms. A light degenerate radical has its first-order lowering instead, and a free F, Cl or Br atom has its hydride's shift plus that lowering (an atom's from the DFT code's built-in PBE atom)."}, "check_against_measurements": "This reaction counts as unchecked, as the check had too few cases like it. On 30 measured transition metals' bond enthalpies (nearly all to F, Cl or methyl, and none of them to Zr or Hf), ωB97M-V is off by a mean of 18 kJ/mol (4.8%), and passes the marks that were set beforehand.", "check_of_the_search": "Of 139 random reactions that were searched again, with 2.5 times the effort and other random starts, 0 of 263 species and 2 of 32 saddles came out over 4 kJ/mol lower. The largest fall in a barrier was 41 kJ/mol (13%). The reaction enthalpies moved by a mean of 0.1 kJ/mol (0.04%). That leaves out 1 whose repeat hadn't ended.", "products_less_reactants": {"enthalpy_at_298_K_kJ_per_mol": {"ωB97M-V": 387.9, "PBE0-D3(BJ)": 374.1, "r²SCAN-D4": 358.8, "ωB97M(2)": 403.8, "CCSD(T)": 390.3}, "agreement": "The 5 values agree on its sign. They span 45 kJ/mol, or 12% of ωB97M-V's.", "its_parts_kJ_per_mol": {"ωB97M-V electronic energy": 404.9, "spin–orbit shift": -0.8, "PBE0-D3(BJ) zero-point energy": -20.5, "heating to 298 K": 4.4}, "PBE0-D3(BJ)_entropy_at_298_K_J_per_mol_K": 222, "ωB97M-V_Gibbs_energy_at_1_bar_kJ_per_mol": {"298 K": 322, "500 K": 278, "700 K": 236}, "D3(BJ)_dispersion's_part_of_PBE0's_value_kJ_per_mol": 27.6}, "the_broken_bond_in_PBE0-D3(BJ)": {"ligand": "Cp", "binds": "by 5 of its 5 possible donor atoms", "distances_Å": {"Hf–C": [2.48, 2.489, 2.502, 2.516, 2.519]}, "sum_of_those_bonds'_orders": 1.29, "ligand's_intrinsic_charge_e": -0.21, "ligand's_Bader_charge_e": -0.46, "electronic_energy_to_part_the_unrelaxed_fragments_kJ_per_mol": 485, "their_relaxation_afterwards_kJ_per_mol": {"the rest": -79, "the ligand": -15}}, "ceilings_on_the_rate": {"method": "A rough ceiling, as no path was searched: the equilibrium constant, times the rate at which the two products would rejoin if every collision of hard spheres 5 Å across did so, and at most kT/h. A barrier to rejoining, a change of spin or the need to line up makes the real rate lower, perhaps by powers of ten. It's the forward rate alone, in the high-pressure limit, so a small molecule at a reactor's pressure can be far slower, and a surface far faster. The rates aren't checked against measurements, and an error of 10 kJ/mol changes one 8-fold at 300 °C. The methods share their entropies, whose error can be tenfold too, and isn't in the spread.", "200 °C": {"log10_of_the_rate_per_s": {"PBE0-D3(BJ)": -20.1, "r²SCAN-D4": -18.4, "ωB97M(2)": -23.4, "CCSD(T)": -21.9}, "spread_across_methods_in_powers_of_ten": 5.0, "in_ωB97M-V": {"set_by": "the products' parting", "ΔH_kJ_per_mol": 387, "log10_of_the_prefactor_of_exp(−ΔH/RT)_per_s": 21.1}}, "300 °C": {"log10_of_the_rate_per_s": {"PBE0-D3(BJ)": -13.0, "r²SCAN-D4": -11.6, "ωB97M(2)": -15.7, "CCSD(T)": -14.5}, "spread_across_methods_in_powers_of_ten": 4.1, "in_ωB97M-V": {"set_by": "the products' parting", "ΔH_kJ_per_mol": 387, "log10_of_the_prefactor_of_exp(−ΔH/RT)_per_s": 21.0}}, "400 °C": {"log10_of_the_rate_per_s": {"PBE0-D3(BJ)": -8.0, "r²SCAN-D4": -6.9, "ωB97M(2)": -10.3, "CCSD(T)": -9.3}, "spread_across_methods_in_powers_of_ten": 3.5, "in_ωB97M-V": {"set_by": "the products' parting", "ΔH_kJ_per_mol": 386, "log10_of_the_prefactor_of_exp(−ΔH/RT)_per_s": 20.8}}}, "species": [{"species": "HfCp2Cl2", "name": "dichlorobis(cyclopentadienyl)hafnium", "formula": "C10H10Cl2Hf", "spin": "singlet", "starts_relaxed": {"by the learned potential": 32, "by DFT, until clearly higher": 1}, "in_PBE0-D3(BJ)": {"bonds_to_the_centre": [{"ligand": "Cp", "count": 2, "binds": "by 5 of its 5 possible donor atoms", "distances_Å": {"Hf–C": [2.48, 2.489, 2.502, 2.516, 2.519]}, "sum_of_those_bonds'_orders": 1.29, "ligand's_intrinsic_charge_e": -0.21}, {"ligand": "Cl", "count": 2, "distances_Å": {"Hf–Cl": 2.398}, "bond_order": 0.89, "relaxed_force_constant_N_per_m": 180, "ligand's_intrinsic_charge_e": -0.4}], "angles_degrees": {"Cl–Hf–Cl": [99], "Cl–Hf–Cp": [105, 106, 107], "Cp–Hf–Cp": [129]}, "centre's_charge_e": {"intrinsic": 1.22, "Bader": 2.26}, "dipole_moment_D": 4.44, "highest_filled_level_eV": -6.93, "orbital_gap_eV": 5.45, "zero_point_energy_kJ_per_mol": 452.5, "entropy_at_298_K_J_per_mol_K": 475, "strongest_harmonic_infrared_bands_[cm⁻¹,km/mol]": [[326, 41], [336, 34], [834, 283], [841, 58], [1042, 28]], "atoms_Å": "Hf 0.000 0.000 0.000; C -2.321 0.291 -0.889; C -2.117 -1.090 -0.726; C -1.111 -1.494 -1.638; C -0.727 -0.360 -2.385; C -1.455 0.743 -1.913; H -2.993 0.908 -0.315; H -2.633 -1.728 -0.026; H -0.726 -2.494 -1.762; H 0.038 -0.335 -3.143; H -1.348 1.764 -2.242; C 1.549 -0.573 1.898; C 0.324 -0.222 2.487; C -0.644 -1.168 2.089; C 0.004 -2.135 1.281; C 1.353 -1.761 1.155; H 2.470 -0.016 1.963; H 0.140 0.653 3.088; H -1.684 -1.169 2.377; H -0.457 -3.001 0.835; H 2.103 -2.269 0.570; Cl 2.063 0.312 -1.183; Cl -0.362 2.255 0.732"}}, {"species": "HfCpCl2", "name": "dichloro(cyclopentadienyl)hafnium", "formula": "C5H5Cl2Hf", "spin": "doublet", "⟨S²⟩_in_ωB97M-V": 0.752, "starts_relaxed": {"by the learned potential": 24, "by DFT, until clearly higher": 1}, "in_PBE0-D3(BJ)": {"bonds_to_the_centre": [{"ligand": "Cp", "count": 1, "binds": "by 5 of its 5 possible donor atoms", "distances_Å": {"Hf–C": [2.428, 2.434, 2.435, 2.487, 2.487]}, "sum_of_those_bonds'_orders": 1.37, "ligand's_intrinsic_charge_e": -0.28}, {"ligand": "Cl", "count": 2, "distances_Å": {"Hf–Cl": 2.339}, "bond_order": 1.0, "relaxed_force_constant_N_per_m": 224, "ligand's_intrinsic_charge_e": -0.36}], "angles_degrees": {"Cl–Hf–Cl": [116], "Cl–Hf–Cp": [120, 124]}, "centre's_charge_e": {"intrinsic": 1.0, "Bader": 1.9}, "centre's_intrinsic_spin_population": 0.99, "dipole_moment_D": 3.32, "highest_filled_level_eV": -5.16, "orbital_gap_eV": 3.32, "zero_point_energy_kJ_per_mol": 226.7, "entropy_at_298_K_J_per_mol_K": 411, "strongest_harmonic_infrared_bands_[cm⁻¹,km/mol]": [[358, 41], [366, 76], [817, 67], [835, 48], [1036, 30]], "atoms_Å": "Hf 0.000 0.000 0.000; C 0.214 1.052 -2.184; C -0.563 1.960 -1.424; C -1.781 1.339 -1.105; C -1.777 0.038 -1.665; C -0.553 -0.125 -2.360; H 1.193 1.244 -2.595; H -0.250 2.941 -1.100; H -2.565 1.760 -0.494; H -2.581 -0.680 -1.610; H -0.238 -1.013 -2.887; Cl -0.062 1.167 2.026; Cl 1.066 -2.079 0.035"}}, {"species": "Cp", "name": "cyclopentadienyl radical", "formula": "C5H5", "smiles": "[CH]1C=CC=C1", "spin": "doublet", "⟨S²⟩_in_ωB97M-V": 0.767}], "run_times": ["search over shapes, conformers and spins, with the learned potential OrbMol-v2, 3 runs (10 to 23 atoms): 20 to 113 s each on 4 vCPUs (AMD EPYC, Intel Xeon).", "PBE0-D3(BJ) relaxations and vibrations, in the DFT code (23 atoms): 223 s on 16 vCPUs (AMD EPYC).", "single points in four functionals, with PBE0's charges and bond orders, in the DFT code (23 atoms): 106 s on 16 vCPUs (AMD EPYC).", "PBE0-D3(BJ) relaxations and vibrations, in the DFT code (13 atoms): 297 s on 8 vCPUs (AMD EPYC).", "single points in four functionals, with PBE0's charges and bond orders, in the DFT code (13 atoms): 287 s on 8 vCPUs (AMD EPYC).", "PBE0-D3(BJ) relaxations and vibrations, in the DFT code (10 atoms): 28 s on 4 vCPUs (AMD EPYC).", "single points in four functionals, with PBE0's charges and bond orders, in the DFT code (10 atoms): 54 s on 4 vCPUs (AMD EPYC).", "PBE0 single points without and with spin–orbit coupling, in the DFT code, 2 runs (13 to 23 atoms): 17 to 63 s each on 8 vCPUs (AMD EPYC).", "CCSD(T) in a triple-zeta basis, and MP2 in a quadruple-zeta one, in the DFT code (23 atoms): 49 s on one H200.", "CCSD(T) in a triple-zeta basis, and MP2 in a quadruple-zeta one, in the DFT code, in which at least one calculation stopped for want of memory (13 atoms): 170 s on 16 vCPUs (AMD EPYC).", "CCSD(T) in a triple-zeta basis, and MP2 in a quadruple-zeta one, in the DFT code (13 atoms): 768 s on 32 vCPUs (AMD EPYC).", "PBE0 single points without and with spin–orbit coupling, in the DFT code (10 atoms): 14 s on 4 vCPUs (AMD EPYC).", "CCSD(T) in a triple-zeta basis, and MP2 in a quadruple-zeta one, in the DFT code (10 atoms): 66 s on 8 vCPUs (AMD EPYC).", "PBE0-D3(BJ) single points of the two unrelaxed fragments, in the DFT code (13 atoms): 15 s on 8 vCPUs (AMD EPYC)."]}